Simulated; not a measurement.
{"formula": "CdGeAs2", "space_group": "I-42d", "property": "relaxed structure and ground state", "method": {"name": "LAK", "program": "VASP 6.6.1", "in_general": "The crystal is relaxed with density functional theory in VASP, a plane-wave PAW code, using LAK, a meta-GGA functional, with spin. DFT starts from a learned potential's guess (PET-MAD or PET-OMat) where that lies near the starting structure, and from the starting structure too where the guess goes far. A few collinear magnetic orders are tried wherever a moment survives, and the relaxation keeps the starting symmetry unless such an order lowers it. All this is at 0 K, for perfectly ordered crystals, without zero-point energy, spin–orbit coupling, a Hubbard U or long-range dispersion forces. VASP gives the energies, forces and stresses, and our own optimiser moves the atoms and the cell, with the stress corrected for the finite cutoff."}, "values": {"volume_Å3_per_atom": 26.77, "density_g_per_cm3": 5.19, "formation_energy_eV_per_atom": -0.176, "band_gap_eV": 0.13, "least_direct_gap_eV": 0.13, "magnetic_order": "none"}, "structure": {"cell": {"a": 6.095, "c": 11.526}, "sites": [["Cd", "4a", 0, 0, 0], ["Ge", "4b", 0, 0, 0.5], ["As", "8d", 0.28, 0.25, 0.125]], "relaxed_in": "LAK", "starting_structure": "a calculated one from the Materials Project", "before_relaxation": {"space_group": "I-42d", "cell": {"a": 5.978, "c": 11.329}, "sites": [["Cd", "4a", 0, 0, 0], ["Ge", "4b", 0, 0, 0.5], ["As", "8d", 0.2788, 0.25, 0.125]]}}, "notes_on_the_results": {"notes": ["Relaxed CdGeAs₂: space group I-42d, 8 atoms in the primitive cell, 26.77 Å³ per atom, 5.19 g/cm³", "Neighbours: Cd has 4 As at 2.70 Å [CdAs₄ tetrahedron, angles 106 to 116°]. Ge has 4 As at 2.49 Å [GeAs₄ tetrahedron]. As has 2 Ge at 2.49 Å and 2 Cd at 2.70 Å.", "Formation energy: −0.176 eV per atom, from hcp Cd (space group P6_3/mmc), Ge (space group Fd-3m) and grey As (space group R-3m).", "Magnetism: no moments survive from a start with parallel spins.", "Band gap (LAK): 0.13 eV, direct, at Γ."]}, "run_times": {"this_calculation": ["VASP, LAK single point, 3 runs (8 atoms): from 93 s (3×3×3 k-mesh, spin-polarised, light settings) to 3.3 min (5×5×5 k-mesh) on 4 vCPUs (Intel Xeon), summing to 7.8 min.", "The learned potential PET-OMat, finite-difference Hessian to precondition DFT's relaxation (8 atoms): 11 s on 4 vCPUs (AMD EPYC).", "VASP, LAK relaxation (8 atoms, 75 k-points, 4 steps): 3.3 min on 16 vCPUs (AMD EPYC).", "VASP, LAK single point with band energies (8 atoms, 5×5×5 k-mesh, bands at 76 k-points): 5.8 min on 16 vCPUs (AMD EPYC).", "Together these used 2.9 vCPU-hours."]}}